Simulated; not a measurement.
{"property": "formation energy and charge levels of a defect in a 2D semiconductor or insulator", "host": "monolayer ZrS₂ (1T)", "formula": "ZrS2", "defect": "the atoms of NH on a site of S", "symbol": "NH_S", "series": ["Groups on a site of S, in monolayer ZrS₂, with what is put in changing", "Monolayers with NH on the site of an anion, with the host changing"], "method": "Plane-wave PAW DFT in our DFT code, on a free-standing monolayer that repeats only in its plane, with no symmetry and no vibrations. r²SCAN+rVV10 made 73 rough relaxations in a cell of 36 sites at one k-point, from different sites, remade bonds, random moves and net spins, and from the lowest neutral shapes among 120 relaxations in a learned potential. The search had no starts from the learned potential PET-MAD. In 3,051 other cases its starts gave a neutral form over 0.1 eV (4% of a typical gap) below the other first starts' in 1.0%, and such a form of another defect in 2.4%. That test covered only neutral states. r²SCAN+rVV10 relaxed the lowest few at each charge in the main cell of 108 sites at Γ, and HSE06, which has no dispersion here, relaxed the lowest few of those, and each charge's shape at the next. r²SCAN+rVV10 also tried HSE06's lowest. rev-vdW-DF2 relaxed only r²SCAN+rVV10's lowest, or failing that HSE06's. Each of these three functionals has its own lattice, which is held. Forces were brought under 0.025 eV/Å. The charges from −2 to +2 were tried. The screened hybrid is a single point on HSE06's structure. It is r²SCAN with a share of exact exchange that follows the sheet's calculated screening, from 9% at short range to 100% at long range. Spin–orbit coupling is only in the values that name it, which are single points with any moment along the normal. Each listed charge's lowest state in the main cell was tested by our DFT code's search for lower electronic states. A charged cell is corrected to a lone defect by our own form of the dielectric-slab correction (after Komsa and others, Phys. Rev. X 4, 031044), with r²SCAN+rVV10's static polarisabilities and the far atoms' potentials.", "lab_check_and_known_error": "This kind missed its lab check for levels, sites and ionisation energies, and passed it for the type of doping. The levels were measured by tunnelling in Mo and W dichalcogenides on substrates, while these sheets are free, and are themselves uncertain by 0.1 to 0.35 eV. With spin–orbit shifts added, HSE06's one-electron levels missed 21 measured depths by 0.30 eV on average (14% of the gap, against a mark of 10%), mostly by being shallower, and ordered 87% of clearly different pairs rightly. Its charge transition levels missed 12 by 0.29 eV (15%), the screened hybrid's by 0.27 (14%), and both ordered only 55% rightly. HSE06 had the measured type of doping in 24 of 26 cases, and the site, shape or spin in 10 of 14, some of them measured on thicker crystals, and two hosts' ionisation energies missed by 3% on average. Before doubtful measurements were set aside those were 25 of 29, 10 of 15 and, for three hosts, 6%. No formation energy was checked against a measurement. In r²SCAN+rVV10, and mostly in Mo and W dichalcogenides, a cell about twice as large moved formation energies and levels by 0.02 eV on average (under 1% of the mean energy or gap), though a shallow carrier's can move by 0.2. In that functional VASP repeated 49 formation energies to 0.02 eV on average (0.7% of their mean size), and 99 levels to under 0.01 eV (0.3% of the gap). In 59 cases from across this kind, a search with three times the starts found an HSE06 state that was over 0.1 eV lower (4% of a typical gap) at 10 of 195 charges, by up to 0.85 eV, though at none in a Mo or W dichalcogenide.", "definitions": "A defect counts as named while its guests stay near their sites and no other atom leaves its own by most of a bond. Other defects of the same atoms, such as swaps, weren't searched in full. Charge transition levels are thermodynamic, between the lowest shapes and spins found at each charge, and include the weakly screened energy of charging a sheet in vacuum. Of the band gaps, only the screened hybrid's and G₀W₀'s have that energy too, so a level just beyond another method's edge (a negative depth) can be inside a free sheet's gap. The screened hybrid's depths can be a few tenths of an eV too large, as its gap is mostly wider than G₀W₀'s and lacks spin–orbit coupling. A substrate or a dielectric would narrow the gap, and make donors and acceptors shallower. A carrier spreads over the cell if its mean weight on the outer half of the atoms is over 60% of that on all. A charge that is only such a carrier isn't counted, and a method that doesn't hold a charge has no value for its levels. A defect that is positive at mid-gap acts as a donor, and one that is negative as an acceptor, while a neutral one may still be a deep trap. There two charges are given where a level lies within 0.1 eV, and a neutral defect's spread carrier counts as given up. The screening length is 2π times the in-plane polarisability. One-electron levels are Kohn–Sham eigenvalues above that method's valence band, aligned by the far atoms with no charge correction. They're among the ten bands on either side of the last filled one, less those that spread over the cell. Without spin or spin–orbit coupling each holds two electrons. HSE06's solid reservoirs have r²SCAN+rVV10's cells, which are scaled to its own minimum unless they hold layers, chains or molecules. In a limit that is rich in one of the host's elements, the monolayer sets the other's, and no further compound is considered. A method in which the monolayer is unstable against its elements has no such limits. Heights count from the bent sheet, and nearest atoms are in Å from the defect's middle, with z along the normal. Moments are Hirshfeld's. A small v is a vacancy.", "notes": ["In HSE06 the level to the charge +1 lies well inside the valence band, and isn't listed.", "At the charge -1, r²SCAN+rVV10 didn't hold a further electron at the defect.", "At the charge -2, r²SCAN+rVV10 didn't hold a further electron at the defect.", "In the screened hybrid the charge +2 isn't listed as stable, since it's the lowest only at Fermi levels where the perfect sheet itself traps carriers, or within 0.05 eV of those."], "host_values": {"lattice_constants_Å": {"HSE06": [3.678], "r²SCAN+rVV10": [3.678], "rev-vdW-DF2": [3.664]}, "bonds_in_HSE06_Å": {"Zr–S": [2.56]}, "band_gap_eV": {"HSE06": 2.05, "screened hybrid": 2.86, "r²SCAN+rVV10": 1.54, "rev-vdW-DF2": 1.14, "r²SCAN+rVV10 with spin–orbit coupling": 1.49, "G₀W₀ from r²SCAN, on HSE06's structure": 2.77}, "valence_band_from_the_vacuum_eV": {"HSE06": -7.11, "screened hybrid": -7.51, "r²SCAN+rVV10": -6.8, "rev-vdW-DF2": -6.59, "r²SCAN+rVV10 with spin–orbit coupling": -6.76}, "static_screening_length_in_r²SCAN+rVV10_Å": 122.3, "carriers_trapped_by_the_perfect_sheet": {"about": "In the same cells and methods, the sheet with no defect was searched for a pair of holes or of electrons that traps itself, from joined atoms and broken bonds, and in HSE06 for a single carrier, from a few distortions. A positive depth means that they are lower trapped than in the band, and a negative one that the state is metastable. No barrier to trapping was calculated, and none of this was checked against a measurement.", "states": [{"carriers": "two holes", "structure_in_HSE06": "Of the host's atoms, these have drawn together: S–S from 3.68 to 2.08 Å. Of the host's atoms, these have drawn apart: S–Zr from 2.56 to 3.67 Å (×2). The sheet bends by 0.3 Å across the cell.", "transition": "(+2/0)", "above_the_valence_band_eV": {"HSE06": -0.04, "screened hybrid": 0.24, "r²SCAN+rVV10": -0.44}}]}, "formation_energy_eV_per_formula_unit": {"HSE06": -5.29, "r²SCAN+rVV10": -5.19, "rev-vdW-DF2": -4.7}}, "formation_energy_when_neutral_eV": {"from N₂ gas, H₂ gas and α-S": {"HSE06": 0.3, "r²SCAN+rVV10": 0.14, "rev-vdW-DF2": 0.16}, "on the two limits": "They are lower bounds, since a guest's own compounds with the host's elements may form first, which can raise them by several eV.", "Zr-rich, with N from N₂ gas and H from H₂ gas": {"HSE06": -2.35, "r²SCAN+rVV10": -2.46, "rev-vdW-DF2": -2.19}, "S-rich, with N from N₂ gas and H from H₂ gas": {"HSE06": 0.3, "r²SCAN+rVV10": 0.14, "rev-vdW-DF2": 0.16}}, "charge_with_the_Fermi_level_at_mid_gap": {"HSE06": "0", "screened hybrid": "0", "r²SCAN+rVV10": "0", "rev-vdW-DF2": "0"}, "charges_stable_within_the_gap": {"HSE06": [0], "screened hybrid": [0]}, "charge_transition_levels": [{"transition": "(+2/0)", "from_the_vacuum_eV": {"HSE06": -7.18, "screened hybrid": -7.29, "r²SCAN+rVV10": -7.26, "rev-vdW-DF2": -7.18, "r²SCAN+rVV10 with spin–orbit coupling": -7.27}, "above_the_valence_band_eV": {"HSE06": -0.07, "screened hybrid": 0.22, "r²SCAN+rVV10": -0.46, "rev-vdW-DF2": -0.59, "r²SCAN+rVV10 with spin–orbit coupling": -0.51}, "below_the_conduction_band_eV": {"HSE06": 2.13, "screened hybrid": 2.64, "r²SCAN+rVV10": 2.0, "rev-vdW-DF2": 1.73, "r²SCAN+rVV10 with spin–orbit coupling": 2.0}, "notes_on_the_results": {"caution": ["In HSE06 and the screened hybrid the perfect sheet's own level for trapped holes is deeper than this one or within 0.2 eV of it, so in this step the defect holds them little better, if at all."]}}], "agreement_of_the_methods": "HSE06, r²SCAN+rVV10 and rev-vdW-DF2 agree on the sign of the formation energy from the elements, and span 0.16 eV, or 53% of the largest. HSE06, screened hybrid, r²SCAN+rVV10 and rev-vdW-DF2 agree on its charge at mid-gap. From the vacuum, the 4 functionals' (+2/0) levels span 0.11 eV, or 5% of HSE06's gap.", "states": [{"charge": 2, "method": "HSE06", "net_spin_μB": 0, "structure": "One N lies 0.50 Å inwards and 0.10 Å sideways from a site of S, with 1 H at 1.03 Å and 3 Zr at 2.22 Å. One H lies 0.52 Å outwards and 0.23 Å sideways from a site of S, with 1 N at 1.03 Å. Of the host's atoms, these have drawn together: S–S from 3.68 to 2.08 Å. Of the host's atoms, these have drawn apart: S–Zr from 2.56 to 3.75 Å and S–Zr from 2.56 to 3.76 Å. The sheet bends by 0.2 Å across the cell.", "Bader_charges_e": ["N -1.60", "H +0.40"], "one_electron_levels_in_the_gap_eV": {"HSE06": [], "r²SCAN+rVV10 with spin–orbit coupling": []}, "charge_correction_eV": 1.8, "nearest_atoms": ["N -0.06 0.03 1.02", "H 0.06 -0.03 2.04", "Zr -1.89 1.09 0.41", "Zr 0.00 -1.97 0.08", "Zr 1.71 0.99 0.08", "S -1.41 -0.38 -1.67", "S -0.37 1.42 -1.67", "S 1.84 -1.06 -1.43", "S 1.73 -3.09 1.47", "S 3.54 0.04 1.47", "S 1.63 3.17 1.38", "S -1.93 -3.00 1.38", "S -3.77 -0.01 1.60", "S -1.87 3.27 1.60"], "next_states_found": [{"higher_by_eV": {"HSE06": 0.13}, "net_spin_μB": 0, "structure": "One N lies 1.14 Å inwards and 0.92 Å sideways from a site of S, with 1 H at 1.03 Å, 1 S at 1.80 Å and 2 Zr at 2.21 Å. From it, that site's other neighbours are 1 Zr at 3.33 Å. One H lies 1.12 Å from the sheet's middle plane, leaning from its nearest atom, with 1 N at 1.03 Å. The sheet bends by 0.2 Å across the cell."}]}, {"charge": 0, "method": "HSE06", "net_spin_μB": 0, "structure": "One N lies 0.60 Å inwards from a site of S, with 1 H at 1.02 Å and 3 Zr at 2.20 Å. One H lies 0.42 Å outwards from a site of S, with 1 N at 1.02 Å.", "Bader_charges_e": ["N -1.60", "H +0.40"], "one_electron_levels_in_the_gap_eV": {"HSE06": [], "r²SCAN+rVV10 with spin–orbit coupling": []}, "nearest_atoms": ["N 0.00 0.00 0.73", "H 0.00 0.00 1.75", "Zr 0.00 -2.03 -0.13", "Zr 1.75 1.01 -0.13", "Zr -1.76 1.01 -0.12", "S -1.88 -1.09 -1.60", "S 1.87 -1.09 -1.60", "S 0.00 2.17 -1.60", "S 1.80 -3.12 1.34", "S 3.60 0.00 1.34", "S 1.80 3.12 1.34", "S -1.80 -3.12 1.34", "S -1.81 3.12 1.34", "S -3.61 0.00 1.34"], "next_states_found": [{"higher_by_eV": {"HSE06": 3.5}, "net_spin_μB": 2, "structure": "One N lies 0.53 Å inwards and 0.10 Å sideways from a site of S, with 1 H at 1.02 Å and 3 Zr at 2.22 Å. One H lies 0.49 Å outwards and 0.22 Å sideways from a site of S, with 1 N at 1.02 Å. Of the host's atoms, these have drawn together: S–S from 3.68 to 2.09 Å. Of the host's atoms, these have drawn apart: S–Zr from 2.56 to 3.81 Å (×2). The sheet bends by 0.2 Å across the cell."}]}], "lowest_neutral_shapes_of_the_search": [{"method": "r²SCAN+rVV10, roughly, in the small cell", "above_the_lowest_eV": 0.0, "net_spin_μB": 0, "structure": "One N lies 0.58 Å inwards from a site of S, with 1 H at 1.03 Å and 3 Zr at 2.21 Å. One H lies 0.44 Å outwards from a site of S, with 1 N at 1.03 Å."}, {"method": "r²SCAN+rVV10, roughly, in the small cell", "above_the_lowest_eV": 1.47, "net_spin_μB": 0, "structure": "One N lies 0.85 Å inwards from a site of S, with 1 H at 1.06 Å and 3 Zr at 2.18 Å. One H lies 1.91 Å inwards from a site of S, with 1 N at 1.06 Å and 3 Zr at 2.17 Å."}], "run_times": ["r²SCAN+rVV10 single point in our DFT code (36 atoms): 11 s on 4 vCPUs (AMD EPYC).", "r²SCAN+rVV10 rough relaxations of the search, up to eight in turn, in our DFT code, 14 runs (37 atoms): 87 to 718 s each on 4 vCPUs (AMD EPYC 9755).", "relaxations with a learned potential, and not DFT (37 atoms): 10 s on one shared H100.", "r²SCAN+rVV10 single point in our DFT code, 4 runs (108 to 109 atoms): 44 to 96 s each on 16 vCPUs (AMD EPYC, AMD EPYC 9755).", "r²SCAN+rVV10 relaxation in our DFT code, 7 runs (109 atoms): 166 to 298 s each on 16 vCPUs (AMD EPYC 9755, Intel Xeon 6975P-C).", "HSE06 single point in our DFT code (108 atoms): 15 s on one H200.", "HSE06 relaxation in our DFT code, 6 runs (109 atoms): 13 to 28 s each on one H100.", "HSE06 search for a lower electronic state in our DFT code, 2 runs (109 atoms): 47 s each on one H100.", "r²SCAN+rVV10 search for a lower electronic state in our DFT code, 2 runs (109 atoms): 383 to 427 s each on 16 vCPUs (AMD EPYC 9755).", "screened hybrid single point in our DFT code (108 atoms): 37 s on one H200.", "screened hybrid single point with a search for a lower electronic state in our DFT code, 2 runs (109 atoms): 51 to 56 s each on one H100.", "rev-vdW-DF2 single point in our DFT code (108 atoms): 35 s on 16 vCPUs (AMD EPYC).", "rev-vdW-DF2 relaxation with a search for a lower electronic state in our DFT code, 2 runs (109 atoms): 109 to 199 s each on 16 vCPUs (AMD EPYC 9755).", "r²SCAN+rVV10 spin–orbit single point in our DFT code (108 atoms): 15 s on one H200.", "r²SCAN+rVV10 spin–orbit single point with a search for a lower electronic state in our DFT code, 2 runs (109 atoms): 21 s each on one H100."]}